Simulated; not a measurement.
{"material": "Zr₃Cu₄Si₂ on AlN(0001)", "family": "contacts to nitride semiconductors", "design": {"semiconductor": "AlN", "face": "(0001)", "contact": "Zr3Cu4Si2"}, "name": "Zr₃Cu₄Si₂ on AlN(0001)", "semiconductor": "AlN", "semiconductor_face": "(0001)", "contact": "Zr3Cu4Si2", "contact_structure": "relaxed from COD 1539121", "contact_space_group": "P-62m", "spin": "none, so any magnetic order is left out", "terminating_element": null, "segregated_element": null, "method": "Periodic cells of alternating semiconductor and contact, each with two interfaces and its own orientation of the contact, which takes the strain. The learned potential PET-MAD chose each cell's endings and arrangement. Our DFT code then relaxed all but the semiconductor's middle in r²SCAN (PAW, 480 eV). A barrier joins r²SCAN's Fermi level to the bulk's HSE06 band edges through the electrostatic potential in that middle, with spin–orbit coupling in the valence edge. It is the named face's, and the interface energy is the mean of that face's and the opposite one's. The interface energy is against the bulk semiconductor and the strained contact, whose strain energy is the learned potential's, at the chemical potentials given, which are in the middle of any range that is left free, and against the pure element for any added atoms. That with no reservoir has each cell at the potentials that favour it least, of those that the two crystals allow. A relaxation has settled once its forces are under 0.12 eV/Å and the next step promises under 0.03 eV, or once they are under 0.35 eV/Å and two steps have gained under 0.03 eV.", "check_against_measurements": {"summary": "This method failed its comparison with measurements on such contacts. Against published electron barriers of 13 contacts on GaN and AlN, it was 1.16 eV off (root mean square), though studies of n-type and p-type layers differ by more than that among themselves. Within one study, the difference between two contacts was 1.00 eV off, which is worse than the 0.42 eV of predicting none. AlGaN₂, BN, most compounds and interface energies are unchecked. That comparison came before the search was made to favour stoichiometric faces, and a rerun of most of its cases was still worse than predicting none. The calculated gaps of GaN and AlN are 3.15 and 5.61 eV, against a measured 3.43 (Liu et al., MRS Proceedings) and 6.02 (Physical Review B 82, 075208, 2010). So these values are this method's, and aren't known to be a real contact's.", "properties": {}}, "notes": ["with one cell, the barrier is that of the arrangement found, and another search could give a different one", "on this polar face the barrier is rough, as the potential's slope in the semiconductor's middle is followed in a straight line to the face", "every interface is clean and at 0 K; the search lets the outer 3 to 4 Å of each crystal mix, which for a reactive metal can take up most or all of the contact, as that may be only 11 Å thick", "the search is short and can miss the lowest arrangement, and the barriers have no image lowering or band bending", "the k-mesh is shifted to leave out the zone's centre, so states at a band's very edge aren't sampled; a negative barrier means that the Fermi level lies in the band, and its size is rough", "VASP supplied the band edges' small steps from the k-mesh to the true extrema, and the spin–orbit shift", "in choosing the cells, any more or less N than a stoichiometric face has was priced at whichever end of the semiconductor's range of chemical potentials favours it least", "the search could add or remove outer atoms, so the element that meets the contact needn't be the one that usually ends this face"], "electron_barrier_eV": 2.24, "hole_barrier_eV": 3.36, "hse06_band_gap_eV": 5.61, "interface_energy_J_per_m2": 1.76, "interface_energy_with_no_reservoir_J_per_m2": 2.75, "values_are": "means over the cells", "cells_without_a_result": 0, "barrier_standard_error_eV": 0.27, "barrier_standard_error_is": "from the 0.27 eV by which such a contact's cells usually scatter", "chemical_potentials_against_the_elements_eV": {"Al": -1.63, "N": -1.63, "Zr": -0.57, "Cu": -0.42, "Si": -0.85}, "cells": [{"contact_face": "(0001)", "contact_strains_percent": [-1.9, -1.9], "area_angstrom2": 33.4, "formula": "Al36Cu11N36Si7Zr13", "electron_barrier_eV": 2.24, "hole_barrier_eV": 3.36, "interface_energy_J_per_m2": 1.76, "rough_electron_barrier_at_the_opposite_face_eV": 0.58, "k_mesh": [6, 6, 1], "largest_force_eV_per_angstrom": 0.068, "relaxation_settled": true, "thickest_mixed_layer_angstrom": 0.0, "contact_atoms": 31, "contact_atoms_over_3.6_angstrom_from_the_semiconductors": 23, "structure_from_the_learned_potential": {"lattice_angstrom": [[6.212, 0.0, 0.0], [-3.106, 5.38, 0.0], [-1.552, -0.888, 37.117]], "species": ["Cu", "Cu", "Cu", "Si", "Si", "Zr", "Zr", "Zr", "Zr", "N", "N", "N", "N", "Al", "Al", "Al", "Al", "N", "N", "N", "N", "Al", "Al", "Al", "Al", "N", "N", "N", "N", "Al", "Al", "Al", "Al", "N", "N", "N", "N", "Al", "Al", "Al", "Al", "N", "N", "N", "N", "Al", "Al", "Al", "Al", "N", "N", "N", "N", "Al", "Al", "Al", "Al", "N", "N", "N", "N", "Al", "Al", "Al", "Al", "N", "N", "N", "N", "Al", "Al", "Al", "Al", "N", "N", "N", "N", "Al", "Al", "Al", "Al", "Zr", "Zr", "Zr", "Si", "Si", "Si", "Cu", "Cu", "Cu", "Zr", "Zr", "Zr", "Cu", "Si", "Si", "Cu", "Cu", "Cu", "Zr", "Zr", "Zr", "Cu"], "cartesian_positions_angstrom": [[0.758, 2.302, -14.349], [0.731, 4.874, -14.348], [-1.485, 3.567, -14.349], [3.107, 1.788, -14.29], [3.108, 5.376, -14.282], [4.726, 0.986, -12.199], [1.606, 0.788, -12.198], [2.995, 3.591, -12.197], [0.003, 3.582, -11.991], [0.001, -0.002, -10.375], [-0.004, 5.376, -10.343], [1.556, 2.693, -10.343], [-1.55, 2.684, -10.342], [3.106, 1.791, -9.664], [1.563, 4.496, -9.652], [-1.569, 4.481, -9.651], [0.009, 1.776, -9.651], [3.106, 1.792, -7.806], [-1.557, 4.481, -7.801], [1.554, 4.486, -7.801], [0.002, 1.789, -7.801], [3.104, 0.001, -7.16], [4.658, 2.687, -7.16], [1.555, 2.689, -7.161], [3.105, 5.379, -7.151], [-0.0, -0.001, -5.288], [-1.553, 2.688, -5.293], [3.105, -0.001, -5.293], [1.553, 2.689, -5.293], [1.552, 4.482, -4.662], [3.106, 1.793, -4.662], [-1.553, 4.482, -4.662], [-0.0, 1.793, -4.662], [1.553, 4.483, -2.781], [3.106, 1.793, -2.781], [-1.553, 4.483, -2.781], [0.0, 1.793, -2.781], [0.0, 0.0, -2.193], [-1.553, 2.69, -2.193], [3.106, 0.0, -2.193], [1.553, 2.69, -2.193], [0.0, 0.0, -0.294], [-1.553, 2.69, -0.294], [3.106, 0.0, -0.294], [1.553, 2.69, -0.294], [1.553, 4.483, 0.294], [3.106, 1.793, 0.294], [-1.553, 4.483, 0.294], [0.0, 1.793, 0.294], [1.553, 4.483, 2.193], [3.106, 1.793, 2.193], [-1.553, 4.483, 2.193], [0.0, 1.793, 2.193], [0.0, 0.0, 2.781], [-1.553, 2.69, 2.781], [3.106, 0.0, 2.781], [1.553, 2.69, 2.781], [-0.002, -0.002, 4.691], [-1.553, 2.69, 4.703], [3.109, -0.0, 4.691], [1.552, 2.693, 4.691], [1.553, 4.484, 5.265], [3.099, 1.791, 5.254], [-1.552, 4.491, 5.253], [0.006, 1.789, 5.253], [-1.547, 4.499, 7.174], [3.091, 1.791, 7.174], [0.011, 1.782, 7.173], [1.554, 4.484, 7.202], [4.659, 2.691, 7.664], [1.547, 2.689, 7.746], [-3.1, 5.377, 7.745], [3.107, 0.008, 7.746], [4.659, 2.691, 9.539], [1.532, 2.687, 9.71], [3.114, 0.019, 9.711], [-3.093, 5.364, 9.711], [-0.059, 1.801, 10.215], [3.141, 1.841, 10.215], [-1.53, 4.43, 10.216], [1.554, 4.483, 10.254], [1.437, 2.685, 12.564], [-3.039, 5.28, 12.564], [3.165, 0.109, 12.566], [-1.55, 2.695, 12.574], [1.556, 0.9, 14.655], [1.555, 4.485, 14.66], [-0.816, 3.967, 14.652], [-0.812, 1.416, 14.653], [3.19, 2.69, 14.652], [1.049, 2.694, 16.696], [-2.852, 4.946, 16.695], [3.361, 0.443, 16.696], [-1.551, 2.693, 16.689], [1.555, 4.488, 18.734], [1.554, 0.9, 18.734], [-0.799, 3.996, 18.719], [-0.797, 1.39, 18.72], [3.156, 2.692, 18.721], [1.036, 2.695, 20.771], [-2.846, 4.936, 20.77], [3.368, 0.455, 20.771], [-1.551, 2.695, 20.74]]}, "structure_relaxed_in_r2scan": {"lattice_angstrom": [[6.212, 0.0, 0.0], [-3.106, 5.38, 0.0], [-1.55, -0.896, 37.151]], "species": ["Cu", "Cu", "Cu", "Si", "Si", "Zr", "Zr", "Zr", "Zr", "N", "N", "N", "N", "Al", "Al", "Al", "Al", "N", "N", "N", "N", "Al", "Al", "Al", "Al", "N", "N", "N", "N", "Al", "Al", "Al", "Al", "N", "N", "N", "N", "Al", "Al", "Al", "Al", "N", "N", "N", "N", "Al", "Al", "Al", "Al", "N", "N", "N", "N", "Al", "Al", "Al", "Al", "N", "N", "N", "N", "Al", "Al", "Al", "Al", "N", "N", "N", "N", "Al", "Al", "Al", "Al", "N", "N", "N", "N", "Al", "Al", "Al", "Al", "Zr", "Zr", "Zr", "Si", "Si", "Si", "Cu", "Cu", "Cu", "Zr", "Zr", "Zr", "Cu", "Si", "Si", "Cu", "Cu", "Cu", "Zr", "Zr", "Zr", "Cu"], "cartesian_positions_angstrom": [[0.751, 2.296, -14.338], [0.742, 4.885, -14.338], [-1.493, 3.584, -14.338], [3.105, 1.796, -14.252], [3.107, 5.38, -14.239], [4.699, 0.957, -12.116], [1.584, 0.827, -12.116], [3.034, 3.592, -12.114], [-0.001, 3.588, -11.963], [-0.0, 0.001, -10.31], [0.003, 5.38, -10.281], [1.553, 2.687, -10.278], [-1.554, 2.69, -10.28], [3.106, 1.793, -9.656], [1.563, 4.492, -9.657], [-1.566, 4.486, -9.658], [0.003, 1.78, -9.656], [3.106, 1.793, -7.765], [-1.555, 4.483, -7.769], [1.555, 4.485, -7.768], [0.001, 1.79, -7.767], [3.106, 0.0, -7.173], [4.659, 2.689, -7.173], [1.554, 2.69, -7.173], [3.106, 5.379, -7.165], [0.0, -0.0, -5.273], [-1.552, 2.69, -5.277], [3.106, -0.001, -5.277], [1.553, 2.69, -5.277], [1.552, 4.482, -4.676], [3.106, 1.793, -4.677], [-1.552, 4.482, -4.675], [0.0, 1.794, -4.676], [1.553, 4.483, -2.781], [3.106, 1.793, -2.781], [-1.553, 4.483, -2.781], [0.0, 1.793, -2.781], [0.0, 0.0, -2.193], [-1.553, 2.69, -2.193], [3.106, 0.0, -2.193], [1.553, 2.69, -2.193], [0.0, 0.0, -0.294], [-1.553, 2.69, -0.294], [3.106, 0.0, -0.294], [1.553, 2.69, -0.294], [1.553, 4.483, 0.294], [3.106, 1.793, 0.294], [-1.553, 4.483, 0.294], [0.0, 1.793, 0.294], [1.553, 4.483, 2.193], [3.106, 1.793, 2.193], [-1.553, 4.483, 2.193], [0.0, 1.793, 2.193], [0.0, 0.0, 2.781], [-1.553, 2.69, 2.781], [3.106, 0.0, 2.781], [1.553, 2.69, 2.781], [-0.001, -0.001, 4.673], [-1.554, 2.69, 4.678], [3.107, 0.0, 4.673], [1.552, 2.691, 4.673], [1.552, 4.483, 5.277], [3.102, 1.792, 5.272], [-1.552, 4.487, 5.272], [0.002, 1.791, 5.272], [-1.55, 4.491, 7.165], [3.097, 1.792, 7.165], [0.004, 1.787, 7.164], [1.552, 4.483, 7.176], [4.658, 2.69, 7.74], [1.548, 2.688, 7.776], [-3.103, 5.377, 7.775], [3.106, 0.004, 7.777], [4.656, 2.691, 9.6], [1.537, 2.692, 9.682], [3.115, 0.01, 9.684], [-3.102, 5.368, 9.68], [-0.037, 1.792, 10.284], [3.118, 1.824, 10.284], [-1.536, 4.456, 10.286], [1.554, 4.483, 10.28], [1.458, 2.681, 12.638], [-3.04, 5.29, 12.646], [3.15, 0.094, 12.629], [-1.538, 2.697, 12.716], [1.564, 0.903, 14.731], [1.555, 4.492, 14.734], [-0.805, 3.983, 14.763], [-0.801, 1.411, 14.766], [3.178, 2.7, 14.766], [1.042, 2.693, 16.779], [-2.843, 4.935, 16.778], [3.369, 0.45, 16.784], [-1.548, 2.693, 16.778], [1.557, 4.486, 18.808], [1.558, 0.9, 18.806], [-0.794, 3.999, 18.802], [-0.795, 1.386, 18.8], [3.155, 2.694, 18.8], [1.032, 2.69, 20.826], [-2.84, 4.928, 20.826], [3.372, 0.457, 20.829], [-1.55, 2.691, 20.821]]}}], "notes_on_the_results": {"notes": ["the search could add or remove atoms at the chemical potentials given, as if from a reservoir, and the interface energy includes what that gained; had the two crystals been their only source, with pure elements left over, the same cells would give 2.75 J/m², or less if those elements reacted in turn"]}, "run_times": ["structure search with the learned potential PET-MAD (103 atoms): 449 s on 16 vCPUs (AMD EPYC).", "r²SCAN relaxation in our DFT code (103 atoms): 266 s on 16 vCPUs (AMD EPYC).", "r²SCAN single point in our DFT code (103 atoms): 571 s on 16 vCPUs (AMD EPYC)."]}